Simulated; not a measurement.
{"material": "amorphous SiO₂/largely crystalline HfO₂ with an oxide layer of 50% Ca and 50% Ce, at 10.9×10¹⁴ cations/cm²", "family": "thinner and thicker dipole layers between amorphous silica and largely crystalline hafnia", "design": {"dopant": "Ca", "codopant": "Ce", "share": 50, "cations": 12}, "added_cations_1e14_per_cm2": {"Ca": 5.44, "Ce": 5.44}, "method": "Learned potentials made this structure. NEP89 quenched the two films, and PET-MAD relaxed them, and then, with every mass set to 25 u, melted the middle of the stack at 5000 K, held it at 3200 K for 4.5 ps, cooled it to 1400 K in 9 ps and then to 100 K, and relaxed it. r²SCAN at 500 eV (PAW, Γ point, dipole correction) then relaxed it for up to 12 steps, towards 0.12 eV/Å. Atoms tagged 0 stayed where the potentials put them, and those tagged 2 moved as one body. The undoped stacks' and crystalline oxides' values were calculated beforehand in the DFT code, with the same PAW files. A threshold shift is the vacuum step of a blank, which is the same stack with a layer of HfO₂, less this stack's. The blank's layer has as many cations as this one. What HSE06 adds to the blank is taken from a blank with eight. No cell was tested for whether bonds still join the silica to the hafnia.", "check_against_measurements": "At this dose the method failed its check. With La, Al and Y, mean shifts from the blank were 0.37 V off, where predicting no shift gives 0.29, though the three came out in the measured order. From the stack with no layer, which wasn't the check's zero, they were 0.20 V off. The measured values were interpolated or scaled from other doses, and the other elements and quantities are unchecked at this one. No measured shift was compared for Ca. No measured shift was compared for Ce.", "limits": "There is no silicon channel, gate metal or fixed charge, and the layer was put at the interface by hand. The potentials have no explicit long-range electrostatics. PET-MAD's energies favour large dipoles more than r²SCAN's do, so it probably exaggerates differences between layers. The slab's free faces can set its gap. The melt's height is fixed by an assumed volume for each oxide, which the added thickness mostly repeats.", "note": "This is one small glass. Its step scatters from glass to glass by 0.6 to 1.2 V, depending on the layer, so only the mean of many is a prediction. A state's shares are as the DFT code divides it among the atoms, and another division would give other shares.", "zero_of_the_shifts": "The blank only adds HfO₂ to HfO₂, which should shift nothing, yet its vacuum step lies 0.41 ± 0.05 V from that of the stack with no layer, for an unknown cause. So the zero of these shifts is unsure by about that much, and those from the blank were mostly more negative than the measured ones.", "threshold_shift_of_all_cells_V": {"mean": -0.842, "standard_error": 0.06, "cells": 122, "mean_from_the_stack_with_no_layer": -0.416}, "r2SCAN": {"vacuum_step_hafnia_less_silica_eV": -0.586, "slab_gap_eV": 1.768, "highest_filled_state_shares": {"Si": 0.0, "O": 0.91, "Hf": 0.04, "Ce": 0.04, "Ca": 0.0}, "lowest_empty_state_shares": {"Si": 0.0, "O": 0.04, "Hf": 0.0, "Ce": 0.96, "Ca": 0.0}, "threshold_shift_V": -0.868, "largest_force_left_eV_per_angstrom": 0.083, "dopants": {"Ca": {"effective_coordination_number": 5.17, "oxygen_bond_angstrom": 2.365, "share_of_its_oxygens_on_Si": 0.54, "share_of_its_oxygens_on_Hf": 0.15}, "Ce": {"effective_coordination_number": 4.5, "oxygen_bond_angstrom": 2.197, "share_of_its_oxygens_on_Si": 0.35, "share_of_its_oxygens_on_Hf": 0.3}}, "Si_O_Si_bridges": 41, "oxygens_on_one_Si": 14, "O_O_bonds": 0}, "structure_from_the_learned_potentials": {"cell_angstrom": [10.5, 10.5, 30.0], "elements": "Si O O O O Si O Si O O O O O O O O Si O O O O Si Si O Si Si Si Si O O O O O O O O O Si O O O Si Si O O O Si O Si Si Si Si O O Si O O O O O O O Si Si O O Si Si O Si O O O O O O O Hf O O O O O O Hf Hf Hf Hf Hf Hf Hf O O Hf Hf Hf Hf Hf Hf Hf Hf Hf Hf O O O O O Hf O O O Hf O O Hf O O O O O O O O O O O O O Hf O O Hf O O O O O Hf O O O O O O O O Ce Ca O Ce O O O O Ca O O O O Ce Ce O O Ca Ce O Ca O O Ca O Ce Ca", "tags": "000001100110010111111111100010001000000110111110011101001001010011111110221112121112121112222121111112212212211121221112221222122211222211122112111111111111111111111111111111", "positions_angstrom": [[9.438, 1.567, 7.256], [3.667, 6.087, 7.415], [10.252, 8.343, 5.635], [7.912, 2.169, 7.409], [0.241, 3.894, 8.537], [0.4, 8.093, 12.126], [0.467, 8.836, 19.366], [0.986, 3.529, 7.164], [6.335, 0.138, 7.17], [6.93, 1.322, 14.192], [7.777, 9.352, 15.057], [3.45, 8.221, 8.938], [4.907, 9.695, 5.278], [8.571, 1.261, 16.822], [9.073, 8.654, 8.135], [4.259, 3.072, 10.354], [1.207, 5.37, 12.051], [9.077, 2.528, 12.266], [0.169, 5.134, 10.865], [5.636, 8.917, 10.495], [0.567, 1.947, 13.774], [6.189, 7.386, 10.564], [0.43, 3.484, 17.488], [1.612, 6.934, 12.103], [9.853, 4.814, 9.528], [6.342, 1.71, 7.525], [2.511, 9.424, 8.348], [1.383, 8.343, 5.839], [1.12, 9.344, 12.732], [2.467, 2.821, 7.286], [5.47, 8.047, 7.219], [5.261, 2.635, 6.709], [1.781, 2.385, 10.214], [9.355, 0.16, 6.475], [1.267, 4.969, 6.489], [10.402, 2.577, 6.4], [9.43, 6.233, 8.875], [3.481, 10.419, 5.69], [10.253, 1.352, 8.65], [1.846, 10.359, 9.508], [5.436, 6.552, 9.378], [2.72, 5.62, 6.169], [5.552, 9.781, 11.865], [6.635, 2.922, 11.414], [6.056, 1.775, 9.096], [7.01, 9.663, 12.573], [2.898, 3.078, 11.2], [7.583, 8.795, 5.89], [6.082, 9.27, 6.355], [5.549, 2.132, 10.559], [7.658, 10.469, 13.86], [9.166, 7.712, 9.474], [2.229, 6.995, 5.405], [0.146, 0.772, 11.251], [9.071, 9.065, 6.546], [2.196, 9.582, 5.12], [4.722, 10.462, 16.463], [1.453, 8.596, 7.445], [3.56, 4.339, 5.502], [7.783, 7.533, 10.299], [3.37, 10.364, 7.33], [10.272, 8.195, 10.575], [4.518, 7.212, 8.228], [3.714, 2.834, 6.189], [1.246, 2.047, 17.428], [8.558, 3.989, 10.06], [10.079, 1.304, 12.688], [8.07, 3.614, 11.573], [3.049, 2.281, 12.584], [0.826, 1.127, 9.836], [5.116, 0.773, 11.346], [3.457, 1.497, 5.259], [0.166, 9.824, 22.854], [3.67, 2.05, 23.062], [0.666, 4.824, 13.462], [6.945, 8.651, 19.142], [1.024, 9.49, 16.108], [7.169, 0.577, 24.442], [5.401, 3.361, 21.248], [7.165, 9.823, 22.855], [3.616, 0.847, 19.027], [5.434, 5.839, 20.977], [1.947, 3.301, 21.187], [5.417, 6.984, 24.873], [7.117, 4.617, 20.744], [3.668, 0.576, 24.441], [8.529, 1.799, 18.804], [7.033, 10.058, 20.653], [1.796, 7.284, 19.598], [1.917, 8.415, 23.338], [8.918, 3.168, 23.358], [8.916, 4.542, 24.827], [1.919, 1.727, 24.878], [8.993, 7.893, 19.244], [5.418, 8.414, 23.338], [10.327, 10.42, 20.642], [2.003, 2.115, 19.405], [5.28, 2.058, 19.64], [5.463, 7.289, 19.584], [3.66, 4.75, 20.759], [3.577, 9.927, 20.712], [7.167, 5.834, 24.452], [3.667, 5.834, 24.452], [5.373, 8.628, 21.2], [8.917, 6.983, 24.873], [5.416, 9.788, 24.805], [10.333, 6.365, 19.761], [1.915, 4.542, 24.827], [5.418, 3.166, 23.359], [6.666, 0.829, 18.876], [6.213, 6.85, 14.858], [1.824, 0.531, 20.767], [0.167, 5.833, 24.451], [2.221, 8.458, 21.237], [3.665, 4.574, 22.873], [0.168, 0.577, 24.441], [8.479, 0.943, 20.891], [6.651, 3.992, 16.304], [3.737, 8.648, 19.069], [0.166, 4.575, 22.871], [5.417, 4.542, 24.826], [7.168, 4.576, 22.872], [10.454, 1.792, 19.69], [0.168, 2.052, 23.062], [8.92, 9.787, 24.806], [1.916, 6.983, 24.871], [9.101, 10.176, 18.804], [3.668, 7.298, 23.056], [0.166, 7.297, 23.054], [8.918, 8.413, 23.338], [7.615, 6.193, 19.569], [8.96, 3.865, 21.155], [1.919, 3.166, 23.358], [8.918, 1.726, 24.88], [7.167, 7.297, 23.055], [7.169, 2.052, 23.063], [0.685, 4.255, 16.094], [8.836, 5.738, 15.255], [0.304, 4.62, 20.696], [5.42, 1.727, 24.88], [1.918, 9.789, 24.806], [1.929, 5.82, 21.054], [8.833, 8.802, 21.152], [3.663, 9.822, 22.853], [5.711, 6.625, 17.638], [9.228, 0.174, 13.453], [5.286, 0.659, 21.059], [7.662, 5.398, 17.094], [6.148, 8.592, 16.454], [2.579, 4.604, 11.63], [7.741, 6.856, 13.569], [4.388, 9.297, 12.849], [6.974, 3.323, 19.191], [8.069, 4.782, 12.667], [3.922, 7.959, 15.975], [0.547, 6.505, 15.314], [5.933, 6.802, 12.034], [3.786, 3.019, 15.734], [8.91, 7.78, 17.26], [3.646, 6.15, 19.244], [9.56, 9.941, 16.552], [2.308, 3.377, 14.552], [3.747, 3.392, 19.218], [1.141, 4.11, 18.844], [5.853, 1.9, 15.961], [3.007, 9.641, 17.022], [9.802, 7.481, 13.162], [9.301, 3.694, 14.391], [9.333, 3.567, 17.823], [2.905, 5.645, 14.895], [4.178, 7.189, 13.636], [1.866, 6.968, 17.494], [3.652, 5.964, 16.878], [2.71, 0.097, 12.242]]}, "structure_after_r2SCAN": {"cell_angstrom": [10.5, 10.5, 30.0], "elements": "Si O O O O Si O Si O O O O O O O O Si O O O O Si Si O Si Si Si Si O O O O O O O O O Si O O O Si Si O O O Si O Si Si Si Si O O Si O O O O O O O Si Si O O Si Si O Si O O O O O O O Hf O O O O O O Hf Hf Hf Hf Hf Hf Hf O O Hf Hf Hf Hf Hf Hf Hf Hf Hf Hf O O O O O Hf O O O Hf O O Hf O O O O O O O O O O O O O Hf O O Hf O O O O O Hf O O O O O O O O Ce Ca O Ce O O O O Ca O O O O Ce Ce O O Ca Ce O Ca O O Ca O Ce Ca", "tags": "000001100110010111111111100010001000000110111110011101001001010011111110221112121112121112222121111112212212211121221112221222122211222211122112111111111111111111111111111111", "positions_angstrom": [[9.438, 1.567, 7.256], [3.667, 6.087, 7.415], [10.252, 8.343, 5.635], [7.912, 2.169, 7.409], [0.241, 3.894, 8.537], [0.337, 8.106, 12.115], [0.037, 8.773, 19.025], [0.986, 3.529, 7.164], [6.335, 0.138, 7.17], [6.725, 1.297, 14.026], [7.56, 9.331, 14.936], [3.45, 8.221, 8.938], [4.907, 9.695, 5.278], [8.29, 1.163, 16.638], [9.073, 8.654, 8.135], [4.242, 3.118, 10.379], [1.127, 5.348, 12.04], [9.061, 2.554, 12.251], [0.125, 5.143, 10.828], [5.621, 8.914, 10.358], [0.545, 1.811, 13.732], [6.171, 7.388, 10.506], [0.087, 3.444, 17.281], [1.522, 6.917, 12.15], [9.821, 4.802, 9.504], [6.342, 1.71, 7.525], [2.511, 9.424, 8.348], [1.383, 8.343, 5.839], [1.061, 9.356, 12.712], [2.467, 2.821, 7.286], [5.47, 8.047, 7.219], [5.261, 2.635, 6.709], [1.778, 2.349, 10.266], [9.355, 0.16, 6.475], [1.267, 4.969, 6.489], [10.402, 2.577, 6.4], [9.43, 6.233, 8.875], [3.481, 10.419, 5.69], [10.253, 1.352, 8.65], [1.835, 10.354, 9.503], [5.452, 6.514, 9.335], [2.72, 5.62, 6.169], [5.434, 9.748, 11.734], [6.632, 2.819, 11.387], [6.001, 1.769, 9.076], [6.882, 9.635, 12.458], [2.882, 3.102, 11.227], [7.583, 8.795, 5.89], [6.082, 9.27, 6.355], [5.492, 2.118, 10.534], [7.493, 10.455, 13.75], [9.157, 7.708, 9.468], [2.229, 6.995, 5.405], [0.062, 0.747, 11.21], [9.071, 9.065, 6.546], [2.196, 9.582, 5.12], [4.442, 10.474, 16.169], [1.453, 8.596, 7.445], [3.56, 4.339, 5.502], [7.777, 7.521, 10.303], [3.37, 10.364, 7.33], [10.262, 8.207, 10.55], [4.518, 7.212, 8.228], [3.714, 2.834, 6.189], [0.934, 2.03, 17.155], [8.528, 3.957, 10.004], [9.995, 1.269, 12.651], [8.03, 3.591, 11.515], [3.039, 2.342, 12.634], [0.81, 1.115, 9.839], [4.982, 0.753, 11.263], [3.457, 1.497, 5.259], [-0.268, 9.73, 22.596], [3.237, 1.957, 22.804], [0.505, 4.718, 13.371], [6.48, 8.552, 18.88], [0.726, 9.301, 15.94], [6.735, 0.484, 24.185], [4.992, 3.25, 20.981], [6.731, 9.73, 22.598], [3.205, 0.74, 18.766], [5.014, 5.724, 20.751], [1.502, 3.216, 20.942], [4.983, 6.891, 24.616], [6.694, 4.509, 20.484], [3.235, 0.483, 24.183], [8.129, 1.753, 18.576], [6.637, 9.99, 20.386], [1.373, 7.202, 19.333], [1.484, 8.322, 23.08], [8.484, 3.075, 23.1], [8.482, 4.449, 24.57], [1.485, 1.634, 24.62], [8.54, 7.78, 19.056], [4.984, 8.321, 23.08], [9.928, 10.303, 20.402], [1.6, 2.015, 19.173], [4.857, 1.962, 19.377], [5.038, 7.179, 19.383], [3.226, 4.653, 20.526], [3.162, 9.831, 20.467], [6.733, 5.741, 24.195], [3.233, 5.741, 24.194], [4.946, 8.533, 20.953], [8.483, 6.89, 24.616], [4.982, 9.695, 24.547], [9.924, 6.289, 19.492], [1.482, 4.449, 24.569], [4.985, 3.073, 23.101], [6.275, 0.764, 18.626], [6.101, 6.767, 14.831], [1.421, 0.452, 20.536], [-0.267, 5.74, 24.193], [1.755, 8.394, 20.963], [3.232, 4.481, 22.615], [-0.266, 0.484, 24.184], [8.095, 0.866, 20.664], [6.829, 3.848, 15.713], [3.334, 8.553, 18.822], [-0.267, 4.482, 22.614], [4.983, 4.449, 24.569], [6.734, 4.483, 22.614], [10.065, 1.591, 19.329], [-0.266, 1.959, 22.805], [8.486, 9.694, 24.548], [1.482, 6.89, 24.614], [8.574, 10.029, 18.646], [3.234, 7.205, 22.799], [-0.267, 7.204, 22.797], [8.484, 8.32, 23.081], [7.219, 6.116, 19.386], [8.54, 3.743, 20.852], [1.486, 3.073, 23.1], [8.485, 1.633, 24.622], [6.733, 7.204, 22.798], [6.736, 1.959, 22.806], [0.418, 4.27, 15.939], [8.679, 5.783, 15.101], [-0.117, 4.573, 20.476], [4.987, 1.634, 24.623], [1.485, 9.696, 24.549], [1.509, 5.754, 20.816], [8.414, 8.698, 20.917], [3.229, 9.729, 22.596], [5.343, 6.407, 17.456], [9.068, 0.174, 13.372], [4.878, 0.563, 20.791], [7.324, 5.393, 16.791], [5.915, 8.554, 16.367], [2.524, 4.63, 11.608], [7.616, 6.866, 13.472], [4.245, 9.233, 12.666], [6.53, 3.273, 18.863], [7.944, 4.794, 12.56], [3.681, 7.892, 15.82], [0.361, 6.545, 15.134], [5.835, 6.831, 11.968], [3.6, 3.384, 15.85], [8.393, 7.682, 17.063], [3.227, 6.065, 19.037], [9.287, 9.809, 16.498], [2.074, 3.372, 14.519], [3.324, 3.301, 18.992], [0.752, 4.024, 18.664], [5.615, 1.938, 15.746], [2.751, 9.572, 16.768], [9.701, 7.528, 13.122], [8.909, 3.624, 14.423], [8.986, 3.51, 17.573], [2.645, 5.626, 14.682], [4.02, 7.148, 13.53], [1.496, 6.846, 17.255], [3.3, 5.791, 16.712], [2.615, 0.159, 12.233]]}, "run_times": ["melt and quench of 2 cells with the learned potential PET-MAD, 64 runs (174 atoms): 2,897 to 6,172 s each on 4 vCPUs (AMD EPYC, Intel Xeon).", "r²SCAN relaxation, 128 runs (174 atoms): 492 to 6,508 s each on 16 vCPUs (AMD EPYC, Intel Xeon).", "HSE06 single point, 3 runs (174 atoms): 1,021 to 1,399 s each on 16 vCPUs (Intel Xeon)."]}